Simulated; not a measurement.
{"formula": "EuPSe3", "space_group": "P2_1/c", "property": "lattice thermal conductivity", "of": {"temperature_K": 600}, "method": {"name": "the phonons' Boltzmann equation with three-phonon, four-phonon and isotope scattering but none by spins, and wave-like tunnelling between branches, on forces from r²SCAN+rVV10", "program": "The DFT code, phono3py 4.13 and FourPhonon 1.3, with our own scripts for the force constants", "known_error": "In our test of r²SCAN near 300 K on 7 crystals with such strongly damped phonons, it was typically a factor of 1.4 from the measured value, and mostly too low. None of those was a metal or a magnet, or held hydrogen."}, "notes": ["The conductivity is a mean over directions, for the perfect lattice as it is at 0 K, whether or not that survives to this temperature.", "The force constants were fitted to the forces in 70 randomly displaced supercells, with Born charges found by perturbation theory with PBEsol+U, on the crystal as relaxed in that, with a U of 8.8 eV on Eu.", "The forces are those of the ferromagnetic state that was calculated, at 0 K. Heat that the spins carry is left out, and so is their scattering of phonons. That scattering would lower the lattice's part, above all where the spins are disordered. In our test at 300 K, MnF₂, MnO and MnTe, and NiO and Fe₂O₃ with a U, came out at 0.7 to 1.4 times their measured conductivities, but Cr₂O₃ at 3.4 times.", "The strongest bonds set the cubic forces' share, which says little of a loosely held atom.", "The carriers' medians are weighted by the heat that each mode carries, and that of the free path needn't be the product of the other two. These medians follow whichever modes still carry the heat, so more scattering can raise them.", "Branches are counted from the lowest at each wavevector.", "The phonons' mesh has 315 wavevectors, and a listed mode's share of the heat is that of all its equivalent wavevectors together. The modes nearest Γ also stand for the longer waves that the mesh misses, so their shares, and those of the lowest frequencies, depend on the mesh.", "Tunnelling between branches is in the conductivity, and is left out of the shares of the heat and of the medians.", "An element's sites are numbered in the order in which the structure lists them.", "The heat capacity and the diffusivity too are the vibrations' alone.", "Wavevectors q are in the reciprocal axes of the conventional cell.", "The remaining notes are on the crystal's structure and ground state.", "r²SCAN can make the volume of a compound of divalent Eu 5% too small.", "r²SCAN puts europium's filled 4f states too high, so the real gap may be much wider than r²SCAN's.", "r²SCAN+rVV10 can choose the wrong magnetic order, or give one to a crystal that really has none."], "caution": "Some of these results are doubtful; see the notes after them.", "structure": {"cell": {"a": 6.888, "b": 7.744, "c": 11.709, "beta": 124.41}, "sites": [["Eu", "4e", 0.2101, 0.1127, 0.2509], ["P", "4e", 0.1273, 0.6057, 0.0642], ["Se", "4e", 0.1036, 0.1928, 0.9438], ["Se", "4e", 0.2824, 0.6973, 0.9546], ["Se", "4e", 0.378, 0.0075, 0.7679]], "relaxed_in": "r²SCAN+rVV10", "starting_structure": "a measured one from the Crystallography Open Database"}, "values": {"conductivity_W_per_m_K": 0.64, "conductivity_by_axis_W_per_m_K": {"a": 0.59, "b": 0.63, "c": 0.72}, "principal_conductivities_W_per_m_K": [0.56, 0.63, 0.73], "isotopically_pure_conductivity_W_per_m_K": 0.64, "conductivity_in_100_nm_grains_W_per_m_K": 0.55, "conductivity_by_axis_within_one_100_nm_grain_W_per_m_K": {"a": 0.5, "b": 0.53, "c": 0.63}, "frequency_below_which_heat_is_carried_in_100_nm_grains_cm-1": {"50%": 30, "90%": 75}, "percent_of_heat_by_the_lowest_three_branches_in_100_nm_grains": 74, "lattice_thermal_diffusivity_mm2_per_s": 0.41, "isochoric_heat_capacity_MJ_per_m3_K": 1.57, "heat_carriers": {"median_free_path_nm": 14, "median_speed_km_per_s": 1.8, "median_lifetime_ps": 7.1, "percent_of_heat_capacity_that_carries_half_the_heat": 0.5}, "frequency_below_which_heat_is_carried_cm-1": {"50%": 27, "90%": 66}, "percent_of_heat_by_frequency_cm-1": {"0 to 20": 31, "20 to 30": 30, "30 to 40": 15, "40 to 50": 9, "50 to 60": 4, "60 to 70": 3, "70 to 80": 2, "80 to 90": 2, "90 to 100": 1, "over 100": 4}, "percent_of_heat_by_branch": {"1": 27, "2": 24, "3": 28, "4": 3, "5": 2, "6": 2, "7 to 60": 14}, "modes_that_carry_the_most_heat": [{"branch": 3, "at": "q = (0, 1/7, 0)", "equivalent_wavevectors": 2, "frequency_cm-1": 19, "speed_km_per_s": 2.9, "lifetime_ps": 27, "percent_of_heat": 4.6}, {"branch": 3, "at": "q = (1/9, 0, 0)", "equivalent_wavevectors": 2, "frequency_cm-1": 21, "speed_km_per_s": 3.2, "lifetime_ps": 14, "percent_of_heat": 2.8}, {"branch": 3, "at": "q = (1/9, 1/7, 0)", "equivalent_wavevectors": 4, "frequency_cm-1": 29, "speed_km_per_s": 3.1, "lifetime_ps": 8.8, "percent_of_heat": 2.7}, {"branch": 3, "at": "q = (0, 0, 1/5)", "equivalent_wavevectors": 2, "frequency_cm-1": 23, "speed_km_per_s": 3.2, "lifetime_ps": 13, "percent_of_heat": 2.6}, {"branch": 2, "at": "q = (1/9, 0, 0)", "equivalent_wavevectors": 2, "frequency_cm-1": 12, "speed_km_per_s": 1.9, "lifetime_ps": 38, "percent_of_heat": 2.5}, {"branch": 3, "at": "q = (1/9, 0, −1/5)", "equivalent_wavevectors": 2, "frequency_cm-1": 21, "speed_km_per_s": 3.4, "lifetime_ps": 12, "percent_of_heat": 2.5}, {"branch": 3, "at": "q = (1/9, 1/7, −1/5)", "equivalent_wavevectors": 4, "frequency_cm-1": 30, "speed_km_per_s": 3.2, "lifetime_ps": 7.1, "percent_of_heat": 2.4}, {"branch": 1, "at": "q = (1/9, 0, 0)", "equivalent_wavevectors": 2, "frequency_cm-1": 11, "speed_km_per_s": 1.9, "lifetime_ps": 34, "percent_of_heat": 2.3}], "heat_capacity_weighted_anharmonic_linewidth_percent_of_frequency": 4.5, "cubic_forces_at_classical_thermal_displacements_percent_of_harmonic": 27, "four_phonon_percent_of_heat_carrying_phonons_scattering": 12, "tunnelling_percent_of_conductivity": 24}, "ground_state": {"method": "r²SCAN+rVV10", "program": "dft", "energy_above_hull_meV_per_atom": 0, "magnetic_order": "ferromagnetic", "kind_of_order_is_decided_in_this_method": false}, "notes_on_the_results": {"notes": ["The direction of the lowest principal value lies 10° from the normal to b and c.", "The conductivity would be 18% higher without four-phonon scattering, and unchanged in the relaxation-time approximation.", "Our own correction for the longest sound waves, which phono3py's mesh samples poorly, gives 14% of the conductivity.", "The grains' walls are taken to scatter every phonon. The conductivity in grains includes 0.15 W/(m K) of tunnelling, which was calculated again with the walls' scattering added to the modes' widths. The values by axis within one grain include tunnelling.", "Tunnelling isn't calculated again for the mean values without four-phonon scattering and with one isotope of each element, but is held at 0.15 W/(m K).", "By the fitted force constants, the lowest optical mode at Γ is 52 cm⁻¹, moving the atoms mostly along a, with 61% of its kinetic energy on Eu and 37% on Se (19% on Se3); and the lowest mode of the waves that double the cell, at q = (1/2, 0, 0), is 30 cm⁻¹, with 53% of its kinetic energy on Eu and 41% on Se (20% on Se3 and 14% on Se1). Under 40 cm⁻¹ the fit can be off by tens of cm⁻¹, and can hide a weak instability. A mode can be low because its atoms are heavy, so these shares needn't show which atom is held most loosely.", "At 600 K its phonons are strongly damped. Heat then also shifts their frequencies, which is left out, and can change the value by a third or more.", "A separate calculation of its harmonic spectrum, by frozen waves, found no imaginary mode at its own wavevectors.", "The remaining notes are on the crystal's structure and ground state.", "The magnetic order is undecided, since the lowest states are too close to rank with confidence."]}, "run_times": {"this_property": ["Drawing of randomly displaced supercells: 2 s on 4 vCPUs (AMD EPYC).", "r²SCAN+rVV10 single point, 74 runs (spin-polarised): from 44 s (60 atoms, 6 k-points) to 5.7 min (100 atoms, 9 k-points) on 16 vCPUs (Intel Xeon), summing to 2.3 h.", "PBEsol+U single point (20 atoms, 24 k-points, spin-polarised): 35 s on 4 vCPUs (Intel Xeon).", "PBEsol+U single point (20 atoms, 72 k-points, spin-polarised): 29 s on 16 vCPUs (Intel Xeon).", "PBEsol+U relaxation (20 atoms, 24 k-points, spin-polarised, 6 steps): 36 s on 16 vCPUs (Intel Xeon).", "PBEsol+U single point with band energies, 3 runs (20 atoms, 72 k-points, spin-polarised): from 52 s (bands at 17 k-points) to 2.3 min (bands at 72 k-points) on 16 vCPUs (Intel Xeon), summing to 4.4 min.", "PBEsol+U DFPT permittivity and Born charges with their ground state (20 atoms, 36 k-points, further k-points of its own for the field's response, spin-polarised): 3.5 min on 16 vCPUs (Intel Xeon).", "phono3py and FourPhonon, phonon Boltzmann transport with three-phonon scattering and randomly sampled four-phonon processes, after a fit of force constants to given forces (20 atoms, 315 three-phonon q-points): 4.7 min on 16 vCPUs (AMD EPYC).", "Together these used 40 vCPU-hours."]}}